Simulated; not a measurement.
{"material": "amorphous Ta₀.₈Hf₀.₂O₂.₀₆N₀.₂₃ on GaN", "family": "amorphous insulators on GaN and silicon carbide", "design": {"channel": "GaN", "host": "Ta", "guest": "Hf", "share": 0.2, "nitrogen": 0.1}, "what": "one cell of amorphous Ta₀.₈Hf₀.₂O₂.₀₆N₀.₂₃", "formula": "Hf6Ta24N6O63", "method": "Quenched from the melt with the learned potential PET-MAD, which also gave the vibrations, and relaxed with its cell in r²SCAN (our DFT code). The gap with vibrations is from one snapshot, so its difference from the gap at rest is noisy. A gap is at Γ. It passes over one filled level for every 20 anions, and up to as many empty ones that are spread over fewer than ten atoms. The optical permittivity is from r²SCAN in VASP.", "check_against_measurements": {"summary": "Barriers for holes were compared with 18 photoemission values from three groups, mostly of simple oxides on GaN. A change of insulator within one group's values was 0.63 eV off, against 1.03 eV for predicting no change, but among the metal oxides alone it was hardly better than predicting no change. Barriers for electrons failed the same check (1.6 eV off, no better than no change), and oxynitrides, the interface's own dipole and the other properties are unchecked.", "properties": {"barrier for holes": {"bar": "missed, with an error in a change of 0.63 eV, where 0.5 was allowed and predicting no change gives 1.03", "least_change_taken_as_resolved": "0.65 eV"}}, "failed": {"barrier for electrons": "an error in a change of 1.63 eV, against a bar of 0.50 and 1.60 for predicting no change"}}, "known_limit": "Against 12 measured cases on GaN and SiC, ten of this method's conduction edges were within about 0.8 eV, as often high as low. MgO's was about 3 eV too low, and that of an oxide of Al and Ti 1.5 eV too high. So a change in the barrier for electrons between insulators was no better than predicting none.", "caveats": ["By our own rule, a cell is partly crystallised if its cations' strongest Bragg peak is over half a perfect crystal's. Glassy ones have 0.15 to 0.4 of it, and some lie between.", "The hybrid's gaps of these glasses can miss those of real films by about 2 eV either way. Silica's is 9.9 eV against a measured 8.9 (Afanas'ev and Stesmans, 2000), and MgO's barriers on GaN are 2.3 eV for holes and 0.1 for electrons, against a measured 1.2 and 2.8 (Supardan and colleagues, 2019)."], "quench_ps": 13.8, "partly_crystallised": false, "density_g_cm3": 7.431, "optical_permittivity_zz": 4.088, "gap_ev": {"r2scan": 3.553, "hse06": 4.446, "dielectric_dependent_pbe0": 5.159, "dielectric_dependent_pbe0_with_vibrations": 5.056}, "cations": {"Hf": {"anions_around": 6.167, "median_bond_angstrom": 2.075}, "Ta": {"anions_around": 5.458, "median_bond_angstrom": 1.955}}, "largest_force_left_ev_angstrom": 0.061, "structure_from_learned_potential": {"lattice_angstrom": [[11.326, 0.0, 0.0], [0.0, 11.326, 0.0], [0.0, 0.0, 11.326]], "sites_fractional": [["Hf", 0.1979, 0.4677, 0.17], ["O", 0.1676, 0.7796, 0.7099], ["N", 0.9956, 0.786, 0.5073], ["O", 0.725, 0.555, 0.9345], ["Ta", 0.1198, 0.2014, 0.3562], ["Ta", 0.767, 0.1521, 0.1341], ["Ta", 0.3344, 0.5647, 0.4645], ["Ta", 0.0347, 0.6176, 0.0067], ["O", 0.8883, 0.6479, 0.7478], ["O", 0.8312, 0.4549, 0.5716], ["O", 0.3598, 0.4173, 0.119], ["Ta", 0.4732, 0.0744, 0.0207], ["O", 0.0954, 0.6312, 0.1698], ["O", 0.5083, 0.5502, 0.5294], ["O", 0.9749, 0.9073, 0.0933], ["Ta", 0.7688, 0.9392, 0.6652], ["Ta", 0.6335, 0.4715, 0.0424], ["N", 0.364, 0.9016, 0.7332], ["Hf", 0.8085, 0.503, 0.7912], ["O", 0.9435, 0.4804, 0.9286], ["O", 0.6469, 0.5001, 0.7101], ["O", 0.227, 0.7126, 0.461], ["O", 0.8496, 0.9978, 0.5242], ["O", 0.6654, 0.8924, 0.8031], ["O", 0.6267, 0.1317, 0.0436], ["Hf", 0.674, 0.3479, 0.6015], ["O", 0.6232, 0.3784, 0.4326], ["O", 0.737, 0.8119, 0.3013], ["Ta", 0.5198, 0.9707, 0.7601], ["Ta", 0.4874, 0.5726, 0.7017], ["Hf", 0.2529, 0.8262, 0.8744], ["O", 0.0351, 0.0789, 0.6695], ["O", 0.4552, 0.193, 0.4668], ["O", 0.5271, 0.5953, 0.0463], ["Ta", 0.9463, 0.3257, 0.0197], ["Ta", 0.0938, 0.6903, 0.3409], ["O", 0.0609, 0.5607, 0.62], ["Ta", 0.3465, 0.2722, 0.5734], ["O", 0.9211, 0.8686, 0.7026], ["N", 0.375, 0.213, 0.9975], ["Ta", 0.8403, 0.7253, 0.4175], ["O", 0.5469, 0.6971, 0.7882], ["O", 0.1879, 0.9389, 0.5339], ["O", 0.0284, 0.0701, 0.4072], ["O", 0.4813, 0.9219, 0.9463], ["O", 0.2371, 0.2943, 0.2585], ["Ta", 0.1228, 0.9509, 0.1427], ["O", 0.4232, 0.5158, 0.3294], ["O", 0.4399, 0.8635, 0.4933], ["N", 0.7228, 0.8058, 0.5335], ["O", 0.8914, 0.6873, 0.0686], ["O", 0.7828, 0.3388, 0.0582], ["Ta", 0.8231, 0.8247, 0.1463], ["O", 0.6849, 0.8006, 0.058], ["O", 0.5984, 0.9936, 0.6173], ["Ta", 0.0172, 0.7202, 0.6672], ["Ta", 0.591, 0.5313, 0.3592], ["O", 0.7827, 0.9936, 0.1612], ["O", 0.2181, 0.941, 0.0061], ["O", 0.0033, 0.2469, 0.8784], ["O", 0.7396, 0.5946, 0.4105], ["N", 0.2926, 0.4257, 0.5391], ["O", 0.507, 0.3097, 0.6615], ["O", 0.5619, 0.3588, 0.9503], ["O", 0.41, 0.0717, 0.1698], ["O", 0.1607, 0.8433, 0.2588], ["Ta", 0.6039, 0.1794, 0.3905], ["O", 0.9401, 0.7743, 0.282], ["Ta", 0.983, 0.4529, 0.5148], ["Hf", 0.5436, 0.7444, 0.9575], ["O", 0.6026, 0.0138, 0.3652], ["Ta", 0.379, 0.2612, 0.1683], ["N", 0.9714, 0.5854, 0.4031], ["Ta", 0.9386, 0.2062, 0.732], ["O", 0.5205, 0.2614, 0.2489], ["O", 0.8123, 0.0871, 0.7375], ["O", 0.1662, 0.5135, 0.0024], ["Ta", 0.3043, 0.8333, 0.5834], ["O", 0.2023, 0.5467, 0.3348], ["O", 0.4056, 0.4731, 0.8], ["Ta", 0.0146, 0.9729, 0.5415], ["O", 0.364, 0.7264, 0.9449], ["O", 0.8016, 0.3222, 0.7493], ["O", 0.094, 0.736, 0.9145], ["O", 0.6486, 0.4815, 0.2116], ["O", 0.0059, 0.3112, 0.6262], ["O", 0.9246, 0.1677, 0.0804], ["O", 0.3014, 0.2379, 0.7273], ["Hf", 0.4332, 0.2972, 0.8382], ["O", 0.0269, 0.332, 0.393], ["O", 0.2232, 0.1902, 0.4802], ["Ta", 0.5989, 0.8503, 0.4249], ["O", 0.044, 0.3739, 0.1391], ["O", 0.7449, 0.2067, 0.2836], ["O", 0.1319, 0.1015, 0.21], ["O", 0.6989, 0.1922, 0.5266], ["O", 0.5065, 0.1208, 0.8294], ["O", 0.3575, 0.6635, 0.6257], ["O", 0.5468, 0.7087, 0.3554]]}, "structure_after_r2scan": {"lattice_angstrom": [[11.293, 0.027, -0.087], [0.027, 11.314, -0.096], [-0.087, -0.096, 11.38]], "sites_fractional": [["Hf", 0.1973, 0.4648, 0.1667], ["O", 0.1692, 0.7798, 0.7094], ["N", 0.9946, 0.7862, 0.5111], ["O", 0.7171, 0.5607, 0.9377], ["Ta", 0.1193, 0.2006, 0.3551], ["Ta", 0.7657, 0.151, 0.1339], ["Ta", 0.3356, 0.5632, 0.4637], ["Ta", 0.0335, 0.6163, 0.0045], ["O", 0.8903, 0.6507, 0.7576], ["O", 0.8303, 0.457, 0.5665], ["O", 0.3599, 0.4138, 0.1206], ["Ta", 0.4711, 0.0725, 0.0171], ["O", 0.0981, 0.6295, 0.1666], ["O", 0.5099, 0.5476, 0.5304], ["O", 0.9747, 0.9054, 0.0966], ["Ta", 0.768, 0.9441, 0.6636], ["Ta", 0.6324, 0.4693, 0.0428], ["N", 0.3655, 0.8977, 0.7359], ["Hf", 0.8073, 0.5085, 0.7971], ["O", 0.9373, 0.4789, 0.9325], ["O", 0.6479, 0.504, 0.7113], ["O", 0.2288, 0.712, 0.4588], ["O", 0.851, 0.0007, 0.5219], ["O", 0.6776, 0.8957, 0.8018], ["O", 0.6237, 0.1321, 0.0439], ["Hf", 0.6742, 0.3521, 0.6002], ["O", 0.6265, 0.3778, 0.4299], ["O", 0.7382, 0.8145, 0.3042], ["Ta", 0.5227, 0.9641, 0.7647], ["Ta", 0.4863, 0.5713, 0.7027], ["Hf", 0.2523, 0.8254, 0.8749], ["O", 0.037, 0.0847, 0.6668], ["O", 0.4567, 0.1959, 0.4635], ["O", 0.52, 0.5887, 0.0502], ["Ta", 0.944, 0.3231, 0.0208], ["Ta", 0.0969, 0.6876, 0.3379], ["O", 0.0574, 0.5666, 0.6197], ["Ta", 0.3481, 0.2725, 0.5713], ["O", 0.9245, 0.8754, 0.703], ["N", 0.3756, 0.2136, 0.9952], ["Ta", 0.844, 0.7261, 0.4174], ["O", 0.5428, 0.6997, 0.7904], ["O", 0.1891, 0.9401, 0.536], ["O", 0.0289, 0.0701, 0.4058], ["O", 0.4903, 0.9176, 0.9436], ["O", 0.2346, 0.292, 0.2555], ["Ta", 0.1246, 0.9469, 0.1434], ["O", 0.4249, 0.516, 0.3293], ["O", 0.439, 0.8634, 0.4968], ["N", 0.7245, 0.8091, 0.5334], ["O", 0.8924, 0.6877, 0.0675], ["O", 0.7804, 0.3388, 0.0591], ["Ta", 0.8224, 0.824, 0.1499], ["O", 0.6812, 0.7939, 0.0659], ["O", 0.5967, 0.9917, 0.6205], ["Ta", 0.0151, 0.7253, 0.6729], ["Ta", 0.5931, 0.5309, 0.3597], ["O", 0.7809, 0.9921, 0.1588], ["O", 0.2197, 0.9401, 0.0073], ["O", 0.0039, 0.2482, 0.8789], ["O", 0.74, 0.5974, 0.4125], ["N", 0.2913, 0.4253, 0.5364], ["O", 0.5073, 0.313, 0.6609], ["O", 0.5646, 0.3578, 0.9448], ["O", 0.4087, 0.0713, 0.1654], ["O", 0.1615, 0.8402, 0.2593], ["Ta", 0.6055, 0.1803, 0.3895], ["O", 0.9416, 0.7717, 0.2815], ["Ta", 0.9826, 0.4546, 0.5148], ["Hf", 0.5417, 0.7352, 0.9628], ["O", 0.5994, 0.0142, 0.3645], ["Ta", 0.3773, 0.2572, 0.1686], ["N", 0.9729, 0.5863, 0.4007], ["Ta", 0.9402, 0.2119, 0.7301], ["O", 0.521, 0.2611, 0.2477], ["O", 0.8134, 0.095, 0.7313], ["O", 0.1618, 0.5061, 0.9996], ["Ta", 0.3041, 0.833, 0.5842], ["O", 0.2032, 0.5444, 0.3322], ["O", 0.4052, 0.4738, 0.8004], ["Ta", 0.0144, 0.9755, 0.5406], ["O", 0.3621, 0.727, 0.9499], ["O", 0.8031, 0.329, 0.7466], ["O", 0.0948, 0.7323, 0.9121], ["O", 0.65, 0.4832, 0.2121], ["O", 0.0079, 0.3188, 0.6283], ["O", 0.9222, 0.1654, 0.0777], ["O", 0.301, 0.238, 0.7229], ["Hf", 0.4296, 0.2961, 0.837], ["O", 0.0269, 0.3321, 0.3939], ["O", 0.2253, 0.1887, 0.4771], ["Ta", 0.5979, 0.852, 0.4263], ["O", 0.0408, 0.3727, 0.1416], ["O", 0.7471, 0.2037, 0.2846], ["O", 0.1316, 0.098, 0.2097], ["O", 0.6978, 0.1934, 0.5278], ["O", 0.5026, 0.1169, 0.8284], ["O", 0.3576, 0.6621, 0.6245], ["O", 0.5471, 0.7098, 0.357]]}, "run_times": ["r²SCAN and HSE06 on the channel's crystal in our DFT code (4 atoms): 11 s on 16 vCPUs (Intel Xeon).", "melt, quench and vibrations of the glass with PET-MAD, 6 runs (99 atoms): 874 to 940 s each on 4 vCPUs (Intel Xeon).", "r²SCAN relaxation of the glass in our DFT code, 6 runs (99 atoms): 133 to 1,050 s each on 16 vCPUs (AMD EPYC, Intel Xeon).", "levels of the glass in our DFT code, once with HSE06 and twice with dielectric-dependent PBE0, 6 runs (99 atoms): 275 to 479 s each on 16 vCPUs (AMD EPYC, Intel Xeon).", "melt and quench of the insulator on the channel with PET-MAD, 10 runs (275 atoms): 544 to 1,701 s each on 16 vCPUs (AMD EPYC, Intel Xeon).", "r²SCAN relaxation of the stack in our DFT code, 10 runs (365 atoms): 399 to 1,304 s each on 16 vCPUs (Intel Xeon)."]}